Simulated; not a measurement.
{"formula": "Pt3Cu", "space_group": "Pm-3m", "property": "optical response and colour of a metal", "method": {"name": "r²SCAN", "program": "dft", "known_error": "In our tests on 21 metals, its reflectance near 633 nm missed the measured one by 4 percentage points in the median, but by 19 to 28 in copper, TiN and AuAl₂, and in an earlier test by 38 in VN."}, "notes": ["The spectrum is that of independent particles, without local fields or spin–orbit coupling. The free electrons' damping isn't calculated, but taken as 0.1 eV. The transitions between bands are smeared by 0.1 eV, and their lifetimes, which would smooth peaks and dips, are left out.", "A reflectance is a flat surface's at normal incidence, and the colour is that of its mirror reflection in daylight. They and ε are means over polarisations. The film is free-standing and has that mean ε, and the sunlight is AM1.5G. The sphere is far smaller than the wavelength, and a value for a range is a mean over photon energy.", "r²SCAN puts the filled d bands of Cu too high, so any transitions from them begin too low, in a true metal by some tenths of an eV.", "The lowest plasmon is taken as the first energy at which ε₁ rises through zero with an ε₂ under 2, or under 5 if that zero is sharp. The strongest peak of energy loss can lie far higher. Over 8 eV ε₁ often grazes zero, so the plasmon can be many eV wide, and another zero could have counted. Its energy hasn't been tested against measurement."], "structure": {"cell": {"a": 3.864}, "sites": [["Pt", "3c", 0, 0.5, 0.5], ["Cu", "1a", 0, 0, 0]], "relaxed_in": "r²SCAN", "starting_structure": "a calculated one from the Open Quantum Materials Database"}, "values": {"unscreened_plasma_energy_of_free_electrons_eV": 6.62, "lowest_plasmon_eV": 21.65, "interband_onset_eV": null, "reflectance_percent": {"450 nm": 68, "550 nm": 75, "633 nm": 73, "650 nm": 73}, "permittivity_at_633_nm": {"ε1": -18, "ε2": 23}, "interband_ε2": {"0.5 eV": 102, "0.75 eV": 100, "1 eV": 62, "1.25 eV": 34, "1.5 eV": 26, "2 eV": 23, "3 eV": 9.9, "5 eV": 4.3}, "plasmonic_quality_−ε1/ε2_at_633_nm": 0.78, "colour_CIELAB": {"L*": 89, "a*": -2, "b*": 5, "C*": 5}, "sunlight_absorbed_by_an_opaque_piece_percent": 22, "daylight_through_a_10_nm_film_percent": 18, "absorption_of_a_small_sphere_in_water_um2_per_um3": {"400 to 700 nm": 13, "700 to 1350 nm": 2.2}, "mean_interband_ε2_from_800_to_2500_nm": 62}, "ground_state": {"method": "r²SCAN", "program": "dft", "energy_above_hull_meV_per_atom": 0, "magnetic_order": "none"}, "notes_on_the_results": {"notes": ["The mean ε₁ first rises through zero at 5.91 eV, but with an ε₂ of 3.5 that is too damped to count as a plasmon. With such a loss a zero counts only if its width is under a fifth of its energy, and this one's width is 2.69 eV. The lowest zero that is sharp, or has little loss, is the plasmon at 21.65 eV.", "Up to 8 eV, the mean ε₂ of the transitions between bands has a local peak of 4.6 at 6.5 eV. It is already over 1 at 0.3 eV, the lowest energy that is looked at, so no onset is given. A clear window, in which it stays under 1 just above the plasmon, is looked for only where the plasmon lies under 5 eV.", "The absorption of a small sphere of it in water has no strong, clear peak between 0.5 and 5 eV, but rises to 120 μm² per μm³ by 5 eV. The sphere's plasmon needs ε₁ near −3.5 and a small ε₂."]}, "run_times": {"this_property": ["r²SCAN single point with independent-particle optics (4 atoms, 11×11×11 k-mesh, 71 bands, k·p interpolation between the k-points): 60 s on 4 vCPUs (Intel Xeon)."]}}